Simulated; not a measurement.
{"formula": "PdCu4Ga4", "space_group": "I4/mmm", "property": "relaxed structure and formation energy", "method": {"name": "r²SCAN", "program": "dft", "known_error": "On alloys and other crystals with few anions or none in our tests, it missed measured formation enthalpies by 0.05 eV per atom and volumes by 1.5% on average. Its competing phases and elements may have used any of our builds. Put on one zero, their energies agreed within 0.13 meV per atom in nine of ten, but about one magnetic run in fifty ended in another state."}, "notes": ["A learned potential took the relaxation's first steps, and DFT finished it. No distortion of lower symmetry was looked for, except any that an order of spins or orbitals brings, so the crystal may be unstable against one.", "The hull is built from a list of measured and predicted phases of these elements, in the same method. Most of those were relaxed by a learned potential and then loosely by DFT, which in a few left the potential's cell as it was.", "In our tests the cohesive energies of 22 transition metals missed by 0.4 eV per atom on average, and a compound carries its elements' errors in proportion.", "The states at the Fermi level are averaged over about 0.1 eV.", "The formation energy is relative to fcc Pd (ferromagnetic in r²SCAN, unlike the real metal; the moments lower that metal by about 10 meV per Pd atom), fcc Cu and α-Ga.", "Our list of phases has no other structure of this formula, so none was compared."], "structure": {"cell": {"a": 8.023, "c": 3.772}, "sites": [["Pd", "2a", 0, 0, 0], ["Cu", "8h", 0.3282, 0.3282, 0], ["Ga", "8i", 0.3205, 0, 0]], "relaxed_in": "r²SCAN", "before_relaxation": {"source": "a calculated one from the Alexandria database", "space_group": "I4/mmm", "cell": {"a": 8.125, "c": 3.843}, "sites": [["Pd", "2a", 0, 0, 0], ["Cu", "8h", 0.329, 0.329, 0], ["Ga", "8i", 0.3194, 0, 0]]}}, "values": {"formation_energy_eV_per_atom": -0.131, "energy_above_hull_meV_per_atom": 108, "cohesive_energy_eV_per_atom": 3.58, "band_gap_eV": 0.0, "states_at_fermi_level_per_eV_per_atom": 0.25, "unenhanced_sommerfeld_coefficient_mJ_per_K2_per_mol_of_atoms": 0.6, "density_g_per_cm3": 8.75, "volume_Å3_per_atom": 13.49, "magnetic_order": "none", "dimensions_of_bonding": 3, "is_polar": false, "nearest_neighbours_Å": {"Pd–Ga": 2.57, "Cu–Cu": 2.59}, "neighbours": {"Pd": "4 Ga at 2.57 Å and 8 Cu at 2.71 Å [cuboctahedron]", "Cu": "4 Cu (2 at 2.59 and 2 at 2.76 Å), 6 Ga (4 at 2.62 and 2 at 2.63 Å) and 2 Pd at 2.71 Å [cuboctahedron]", "Ga": "1 Pd at 2.57 Å, 6 Cu (4 at 2.62 and 2 at 2.63 Å) and 5 Ga (4 at 2.78 and 1 at 2.88 Å) [cuboctahedron]"}, "shortest_distances_of_other_pairs_Å": {"Pd–Pd": 3.77}, "lowest_mixture_of_other_formulas": [{"formula": "Cu10Ga7", "space_group": "C2/m", "share_of_atoms": 0.63, "formation_energy_eV_per_atom": -0.121, "structure_is_by_analogy": true}, {"formula": "PdGa", "space_group": "P2_13", "share_of_atoms": 0.222, "formation_energy_eV_per_atom": -0.656, "structure_is_from": "the Materials Project"}, {"formula": "CuGa", "space_group": "C2/m", "share_of_atoms": 0.148, "formation_energy_eV_per_atom": -0.116, "structure_is_from": "our own calculations"}], "energy_above_that_mixture_meV_per_atom": 108}, "notes_on_the_results": {"notes": ["No lower state came from starting with parallel spins."]}, "run_times": {"relaxation_and_ground_state": ["The learned potential PET-MAD, first guess at the structure, which DFT may not use (9 atoms): 9 s on 4 vCPUs (Intel Xeon).", "r²SCAN single point, 5 runs (9 atoms): from 6 s (320 k-points, light settings) to 13 s (1,029 k-points) on 4 vCPUs, summing to 45 s.", "r²SCAN relaxation (9 atoms, 320 k-points, 6 steps): 13 s on 4 vCPUs (AMD EPYC).", "r²SCAN relaxation (9 atoms, 1,029 k-points, 5 steps): 12 s on 16 vCPUs (Intel Xeon).", "r²SCAN single point with band energies (9 atoms, 375 k-points, bands at 159 k-points): 14 s on 4 vCPUs (AMD EPYC).", "Together these used 8.6 vCPU-minutes."]}}